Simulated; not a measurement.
{"formula": "NiWO4", "space_group": "P2/c", "property": "the optical frequencies, with the atoms that move in each", "method": {"name": "lattice dynamics at Γ, starting from the crystal as relaxed in vdW-DF2", "program": "VASP 6.6.1", "run_in": "vdW-DF2", "as_run": ["VASP calculated the vibrations at Γ from displacements in vdW-DF2, for the relaxed crystal, in its magnetic order."], "in_general": "The harmonic frequencies at the zone centre of the primitive cell are calculated in the ground state's own method and magnetic order, for a metal or an insulator. They leave out the longitudinal shift, anharmonicity and the rest of the zone, so they can't show that a crystal is stable. Against 15 or more crystals' measurements, r²SCAN's and HSE06's highest frequency was typically 2 or 3% off, more if soft. Our DFT code gives the force constants, or VASP the forces on displaced atoms, from which our own scripts take them. The scripts impose the crystal's symmetry and the acoustic sum rule, and find the modes."}, "notes": ["VASP calculated the vibrations at Γ from displacements in vdW-DF2, for the relaxed crystal, in its magnetic order."], "structure": {"cell": {"a": 4.688, "b": 5.83, "c": 5.05, "beta": 90.1}, "sites": [["Ni", "2e", 0, 0.1577, 0.25], ["W", "2f", 0.5, 0.6792, 0.25], ["O", "4g", 0.2423, 0.1234, 0.5966], ["O", "4g", 0.2809, 0.3908, 0.0667]], "relaxed_in": "vdW-DF2", "starting_structure": "a measured one from the Crystallography Open Database"}, "values": {"lowest_optical_vibration_at_Γ_in_cm⁻¹": 88, "highest_vibration_at_Γ_without_the_longitudinal_shift_in_cm⁻¹": 800}, "notes_on_the_results": {"notes": ["Optical vibrations at Γ in cm⁻¹, each with the element that has the largest share of its kinetic energy: 88 (87% W), 141 (69% W), 158 (51% Ni), 170 (48% Ni), 185 (66% Ni), 198 (67% Ni), 202 (79% Ni), 205 (73% Ni), 209 (73% O), 244 (79% O), 262 (78% O), 264 (44% Ni), 280 (78% O), 290 (98% O), 306 (85% O), 313 (94% O), 321 (97% O), 341 (98% O), 350 (91% O), 394 (98% O), 408 (97% O), 410 (100% O), 449 (97% O), 463 (99% O), 500 (99% O), 504 (89% O), 607 (97% O), 613 (97% O), 636 (97% O), 666 (91% O), 697 (92% O), 777 (99% O), 800 (97% O). In a polar crystal these are the transverse frequencies.", "Each element's frequency in cm⁻¹, if one of its atoms moved in every primitive cell, all in step, with the other atoms held, as a root mean square over sites and directions: Ni 199, W 225 and O 473. The root mean square of all the frequencies at Γ, with the three acoustic ones as zero, is 405 cm⁻¹."]}, "run_times": {"this_calculation": ["VASP, vdW-DF2 forces in one displaced cell for Γ phonons, 20 runs (24 atoms, 90 k-points, spin-polarised): 14 to 33 min each on 16 vCPUs, summing to 8.2 h."]}}